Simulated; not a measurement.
{"formula": "Cr3Rh", "space_group": "Pm-3n", "property": "core-level shift in X-ray photoemission", "of": {"line": "Cr 2p", "reference": "chromium, in space group 229"}, "method": {"name": "r²SCAN without spin–orbit coupling, with a core electron lifted to the Fermi level on one atom in a supercell of 32 atoms, and the valence electrons relaxed (ΔSCF). Our own script subtracts the reference crystal's result", "program": "VASP 6.6.1", "known_error": "Our only tests on magnets were ten lines of Fe, Co, Ni, NiO, Co₃Sn₂S₂, CuBi₂O₄ and VN (to which r²SCAN gives moments), of which divalent Cu's lay 1.5 eV below the measured one, and the others from 0.7 below to 0.4 above, while in ionic oxides without moments most lines were about 1 eV too high."}, "notes": ["A positive shift is a higher binding energy than the reference's. The initial-state part is from the level's depth in the ground state, and the screening part is positive where the hole is screened less well than in the reference. Satellites, vibrations and surfaces are left out.", "The level's depth is from the crystal's own cell, and the screening part from two runs of the supercell with the same settings, with the hole and without. There the hole's atom is a species of its own, and the others may have softer PAW files.", "The reference was calculated at its measured structure.", "The remaining notes are on the crystal's structure and ground state.", "r²SCAN puts the magnetic metals Cr, Fe and Co too low in energy beside many of their compounds, so one that has been made can seem unstable, most of all where that element is among its competing phases.", "r²SCAN can give a metal moments that are too large, or that the real one lacks, and can choose the wrong order."], "caution": "The crystal's structure or ground state is in some doubt; see the notes after the results.", "structure": {"cell": {"a": 4.747}, "sites": [["Cr", "6c", 0.25, 0, 0.5], ["Rh", "2a", 0, 0, 0]], "relaxed_in": "r²SCAN", "starting_structure": "a calculated one from the Materials Project"}, "values": {"binding_energy_from_the_fermi_level_eV": 573.29, "binding_energy_shift_eV": -0.97, "initial_state_part_eV": -0.91, "screening_part_eV": -0.06, "counted_from": "the Fermi level", "reference_counted_from": "the Fermi level"}, "ground_state": {"method": "r²SCAN", "program": "our DFT code", "energy_above_hull_meV_per_atom": 142, "magnetic_order": "antiferromagnetic"}, "notes_on_the_results": {"notes": ["The spins were started in the crystal's antiferromagnetic order. The reference, chromium, is calculated with no moments allowed, so any shift includes what the moments themselves do. The calculated moment on Cr, if it is real, would split the line into a multiplet. That is left out, since the level is averaged over both spins, so a spectrum's tallest peak may lie elsewhere. The hole changes its atom's valence moment from 2.4 to 3.3 μB. A real line then has satellites, and this is the energy of its best screened part.", "The remaining notes are on the crystal's structure and ground state.", "In its magnetic order, a distortion strains the crystal by up to 1.1%, which is averaged out in the structure that is given."]}, "run_times": {"this_property": ["VASP, r²SCAN ground state with its core levels, 2 runs: 15 s (1 atom, 26×26×26 k-mesh) and 6.2 min (8 atoms, 864 k-points, spin-polarised) on 16 vCPUs (Intel Xeon).", "VASP, r²SCAN ΔSCF core-level binding energy from a ground state and a core-hole run, 2 runs (32 atoms, 4×4×4 k-mesh): 8.5 min and 53 min (spin-polarised) on 16 vCPUs.", "Together these used 18 vCPU-hours.", "Its runs, timed or not, include those on its reference."]}}